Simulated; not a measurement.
{"title": "A matched pair for the selective deposition of Ru: Ru(tmm)(CO)₃, with SiMe₃(NMe₂) as the inhibitor, on Si₃N₄ and on SiO₂", "precursor": "Ru(tmm)(CO)₃ [tricarbonyl(trimethylenemethane)ruthenium]", "inhibitor": "SiMe₃(NMe₂) [(dimethylamino)trimethylsilane]", "co-reactant": "H₂ [hydrogen]", "series": ["Selective deposition: Ru(tmm)(CO)₃ [tricarbonyl(trimethylenemethane)ruthenium], after SiMe₃(NMe₂) [(dimethylamino)trimethylsilane], on two surfaces. The first is each member in turn, and the second is amorphous SiO₂ with 4.1 OH per nm²", "Selective deposition: Ru(tmm)(CO)₃ [tricarbonyl(trimethylenemethane)ruthenium], after each inhibitor, on two surfaces. The first is amorphous Si₃N₄ with 4.3 NH₂ and 4.3 NH per nm², and the second is amorphous SiO₂ with 4.1 OH per nm²"], "method": "Plane-wave PAW DFT, on periodic slabs. Learned potentials quenched any glass and proposed the poses and paths, and r²SCAN+rVV10 refined the lowest, so it gives the structures, bond lengths and charges. The other functionals' energies are single points on those structures, with hybrids only where the slab has a gap. A lower pose or path may exist, and only a few sorts of first reaction were searched. On a layer those were up to three sorts at what is left of the surface, and one attack on the inhibitor.", "known_errors": "Such calculations failed our test of whether they predict a measured selectivity. A kinetic rule, which we fixed beforehand, turned their energies into a call of growth on one surface, on the other, or with no selectivity. It was right for 22 of 50 published cases (44%), where always saying “no selectivity” is right for 25. Of the 25 selective cases it got 6 and had 3 backwards, and it called 9 of the other 25 selective. Where all the functionals agreed it was right for 19 of 38. On 24 further cases it got 11, as does that same guess. This tests the slabs, the energies and that rule together, and says nothing of any one energy's accuracy. The simpler comparisons of rates that are given here weren't tested themselves, and neither they nor the methods' agreement should be read as a forecast of whether or where a film grows. Each surface is one small, ideal patch, which is taken to stay as it is. A rate is that of the most reactive site that was found, however scarce, so a face with few such sites can seem as reactive as one with many. Steps, grain boundaries, dirt, later reactions, the precursor's decomposition in the gas and the growth of nuclei are left out, so a ratio of first steps' rates isn't a film's selectivity. This method's transition states missed our check against measurements: r²SCAN+rVV10 put 18 of 19, mostly of small molecules on silicon and metals, lower against the gas than experiments do, and was off by 0.38 eV on average (76% of their mean size, or 3.7 decades in a rate at 250 °C), and rev-vdW-DF2 by 0.30 eV (59%). A second check judged r²SCAN+rVV10's mean errors by pass marks that we fixed beforehand. Its measurements are mostly of small molecules, and its desorptions mostly of weakly bound ones, near 200 K. The 55 free-energy barriers to desorption from metals were 22% off, mostly too high, which passes, but is no better than guessing one value for all (rev-vdW-DF2 was 30% off, mostly too low, and misses). Without Au and Ag r²SCAN+rVV10's error is 32%, which would miss. The 31 on bare oxides and graphite were 18% off, which passes (rev-vdW-DF2 was 29% off, and misses). The 20 prefactors of desorption were 1.5 decades off, mostly too high, which only just passes, but is no better than guessing one value for all. The 16 free-energy barriers to a first reaction on metals were 26% off, mostly too low, which misses (rev-vdW-DF2 was 26% off, mostly too low, and misses). The 14 free-energy barriers to a layer's decomposition on metals were 51% off, mostly too high, which misses, and is no better than guessing one value for all (rev-vdW-DF2 was 50% off, and misses). The worst was four times too high, in a perfect layer that left its fragments no free site, and 3 more layers gave no value. The 10 chances that a precursor reacts at a collision were 4.2 decades off, too high in 8, which misses, and is no better than guessing one value for all (rev-vdW-DF2 was 4.0 decades off, too high in 8, and misses). About half of those references are our estimates from the dose that saturates a face, whereas the calculation is for its best site. The 12 chances that H₂ or CH₄ reacts at a collision with a metal were 1.6 decades off, too high in 12, which passes (rev-vdW-DF2 was 1.0 decades off, too high in 10, and passes). The 43 full layers' densities were 27% off, which misses. On metals the outcome was right for 42 of 43 molecules that react on heating, and 18 of 27 that leave whole, which misses. Another 5 of its slowest cases hadn't ended. No rate was checked for a precursor of Mo, Ru or Hf, on a native oxide, or for any precursor on a layer. The Si₃N₄ slab isn't in its lowest form. The values here count from the slab as it was prepared, unless they say otherwise. The SiO₂ slab isn't in its lowest form. The values here count from the slab as it was prepared, unless they say otherwise.", "definitions": "Energies are electronic ones, in eV, with no zero-point term. A binding energy, a top and a reaction energy count from the surface and the molecule apart, and are negative where they lie lower. A reaction's top is its highest saddle, or what stands in for one, and its products may lie higher still. Its barrier is that top above the whole molecule's bound state, as it's given. No barrier was searched between that state and the gas or a path's start, so the desorption barrier is taken as the binding's size. A reaction's values are those of the site where its path was followed, and its product may lie lower at another. A table of the fastest reaction's rates takes each method's own fastest at each temperature. But on a layer each reaction's way in from the gas was followed too, and gives the top where it's the harder step. A layer's loss counts from the intact layer, with any co-reactant apart. It's that of one of the better-held molecules, so a weaker one may go sooner, and the last ones later. A method that has no value for it is given r²SCAN+rVV10's in the fates. Those and the uptakes are a freshly dosed layer's, before any co-reactant. A star marks what is bound to the surface, and ·H a molecule or ligand that has taken up a hydrogen.", "rates": {"about": "Rates are by transition-state theory, from each named method's energies on r²SCAN+rVV10's structures, with a value for each temperature. The spread is the range of the methods' logarithms. rev-vdW-DF2 and optB88-vdW are close kin, so their agreement shows little. Gases are ideal, with their translation, rigid rotation, symmetry number and spin. Calculated vibrations are r²SCAN+rVV10's harmonic ones, of the whole molecule and of the surface's light atoms that it engages. A small imaginary one counts as real, and any under 50 cm⁻¹ is raised to that. Estimated vibrations come from a rule of ours, which turns a gas's rigid motions into soft vibrations and is fitted to calculated ones, so their prefactors are only typical ones. On 919 calculated states, most of them outside that fit, it misses the free energy's thermal part by 12% on average (about 13-fold in a rate at 280 °C), and by far more with bulky ligands, so it's shifted to match a like calculated state where there is one. For a bulky precursor that is bonded or reacting on an insulator's layer, that shift instead comes from fits of ours to how tightly its structure is held, made on about 4,000 calculated states. With each face left out in turn, they miss those states' thermal part by 5% on average (about threefold in a rate at 250 °C). They're less sure in the most crowded states, and at a top that is no saddle. Every site is taken to cover 0.2 nm², to match the calculated one, to ignore its neighbours and to trap each molecule that strikes it while it's empty. Desorption follows from that by detailed balance. “At once” marks a constant over kT/h, about 10¹³ s⁻¹, where this theory fails and no spread is given. A reaction's rate is how fast an unreacted site is converted for good, if that were its only reaction. A product can fall back until its by-product leaves, or until a further step uses it up, which is assumed to take a second. Only the time that a site spends unreacted is counted, so a rate can exceed that step's. A layer's group that leaves as a molecule counts as lost only once it's in the gas. The rate includes the wait for a molecule, so it can't exceed the collisions, and methods that all reach that limit may still differ on the barrier. Tunnelling, other conformers and a weakly bound molecule's free gliding are left out, so the spread isn't the whole error. These are single steps on an ideal face, and not rates of growth.", "celsius": [150, 250, 350], "pressures_Pa": {"precursor": 10, "inhibitor": 100, "co-reactant": 100}}, "surfaces": {"Si₃N₄": {"is": "amorphous Si₃N₄ with 4.3 NH₂ and 4.3 NH per nm²", "note": "This is one patch of 1.2 nm² of one glass, whose sites differ from each other and from other patches'. Its top has tetrahedra that share an edge, which may be unusually reactive.", "slab's_band_edges_from_the_vacuum_eV": {"r²SCAN+rVV10": {"highest_filled": -4.53, "lowest_empty": -0.76}, "HSE06-D3(BJ)": {"highest_filled": -5.15, "lowest_empty": -0.75}}}, "SiO₂": {"is": "amorphous SiO₂ with 4.1 OH per nm²", "note": "This is one patch of 1.5 nm² of one glass, whose sites differ from each other and from other patches'. It has strained small rings, and hollows about 5 Å deep.", "its_form_here": "These are the values of another form of the surface, 0.02 eV below the prepared one in r²SCAN+rVV10, to which it relaxed once a molecule was taken off.", "slab's_band_edges_from_the_vacuum_eV": {"r²SCAN+rVV10": {"highest_filled": -7.92, "lowest_empty": -1.73}, "HSE06-D3(BJ)": {"highest_filled": -8.86, "lowest_empty": -1.55}}}}, "precursor_on_the_clean_surfaces": {"Si₃N₄": {"whole_molecule": {"held_by": "no bond or hydrogen bond, going by distances", "shortest_distances_Å": {"its H to the face's N": 2.42}, "bader_charge_of_the_bound_molecule_e": -0.03, "binding_energy_eV": {"r²SCAN+rVV10": -0.68, "rev-vdW-DF2": -0.58, "optB88-vdW": -0.78, "HSE06-D3(BJ)": -0.76, "ωB97M-V": -0.72, "spread": "0.20 eV (29%)"}, "vibrations": "calculated", "desorption": {"log10_prefactor_per_second_at_250_C": 17.0, "log10_rate_constant_per_second": {"r²SCAN+rVV10": [10.3, 11.6, 12.4], "rev-vdW-DF2": [11.5, 12.6, "at once"], "optB88-vdW": [9.1, 10.6, 11.7], "HSE06-D3(BJ)": [9.3, 10.8, 11.8], "ωB97M-V": [9.8, 12.1]}}}, "fastest_reaction_by_r²SCAN+rVV10_at_250_C": {"equation": "Ru(tmm)(CO)₃ → Ru(tmm)(CO)₂* + CO", "sort": "loss of its CO to the gas", "lengths_at_its_top_Å": {"Ru–C, parting": 2.59, "Ru–N, forming": 2.79}, "reaction_energy_with_the_by_product_in_the_gas_eV": {"r²SCAN+rVV10": 0.4, "rev-vdW-DF2": 0.5, "optB88-vdW": 0.27, "HSE06-D3(BJ)": 0.17, "ωB97M-V": 0.06, "spread": "0.44 eV (110%)"}, "desorption_barrier_of_the_by_product_eV": {"r²SCAN+rVV10": 0.23, "rev-vdW-DF2": 0.2, "optB88-vdW": 0.27, "HSE06-D3(BJ)": 0.23, "ωB97M-V": 0.22, "spread": "0.07 eV (30%)"}, "vibrations": "calculated", "log10_prefactor_per_second_at_250_C": 13.0}, "other_reactions": [{"equation": "N–H* + Ru(tmm)(CO)₃ → N–Ru(CO)₃(tmm·H)*", "doubts": ["Some of these results are doubtful; see the notes after them."], "r²SCAN+rVV10": {"reaction_energy_eV": -0.41}, "notes_on_the_results": {"doubts": ["At 250 °C its product mostly falls back.", "Its saddle is very loose, or another motion's.", "Its reaction energy is that of a lower form of the product, to which no way was calculated."]}}, {"equation": "Ru(tmm)(CO)₃ → RuC₇H₆O₃(NH₂)*, with what it took from the face in brackets", "r²SCAN+rVV10": {"reaction_energy_eV": -0.61}}]}, "SiO₂": {"whole_molecule": {"held_by": "1 hydrogen bond between its O and the face's H", "shortest_distances_Å": {"its O to the face's H": 2.04}, "bader_charge_of_the_bound_molecule_e": 0.04, "binding_energy_eV": {"r²SCAN+rVV10": -0.86, "rev-vdW-DF2": -0.73, "optB88-vdW": -1.06, "HSE06-D3(BJ)": -0.93, "ωB97M-V": -0.89, "spread": "0.33 eV (38%)"}, "vibrations": "calculated", "desorption": {"log10_prefactor_per_second_at_250_C": 17.6, "log10_rate_constant_per_second": {"r²SCAN+rVV10": [8.8, 10.5, 11.6], "rev-vdW-DF2": [10.3, 11.7, 12.7], "optB88-vdW": [6.3, 8.5, 9.9], "HSE06-D3(BJ)": [7.9, 9.8, 11.0], "ωB97M-V": [8.4, 10.2, 11.4], "spread": [4.0, 3.2, 2.8]}}}, "fastest_reaction_by_r²SCAN+rVV10_at_250_C": {"equation": "O–H* + Ru(tmm)(CO)₃ → O–Ru(CO)₃(tmm·H)*", "doubts": ["Some of these results are doubtful; see the notes after them."], "sort": "addition of the face's O–H to its tmm ligand and its Ru", "lengths_at_its_top_Å": {"O–H, parting": 1.51, "H–C, forming": 1.3, "Ru–O, forming": 3.41}, "bader_charge_of_the_gas's_atoms_at_its_end_e": 0.73, "reaction_energy_eV": {"r²SCAN+rVV10": -1.23, "rev-vdW-DF2": -1.05, "optB88-vdW": -1.39, "HSE06-D3(BJ)": -1.19, "ωB97M-V": -1.33, "spread": "0.34 eV (28%)"}, "vibrations": "calculated", "log10_prefactor_per_second_at_250_C": 12.0, "notes_on_the_results": {"doubts": ["By r²SCAN+rVV10 at 250 °C its product mostly falls back, so its rate rests on the assumed further step, and would be higher if that is quicker.", "Its reaction energy is that of a lower form of the product, to which no way was calculated."]}}, "other_reactions": [{"equation": "Ru(tmm)(CO)₃ → Ru(tmm)(CO)₂* + CO", "doubts": ["Some of these results are doubtful; see the notes after them."], "r²SCAN+rVV10": {"reaction_energy_with_the_by_product_in_the_gas_eV": 0.93}, "notes_on_the_results": {"doubts": ["Its saddle is very loose, or another motion's."]}}]}}, "inhibitor_on_the_clean_surfaces": {"Si₃N₄": {"whole_molecule": {"held_by": "1 hydrogen bond between its N and the face's H", "shortest_distances_Å": {"its N to the face's H": 2.12}, "bader_charge_of_the_bound_molecule_e": 0.01, "binding_energy_eV": {"r²SCAN+rVV10": -0.71, "rev-vdW-DF2": -0.63, "optB88-vdW": -0.85, "HSE06-D3(BJ)": -0.76, "ωB97M-V": -0.79, "spread": "0.22 eV (31%)"}, "vibrations": "calculated", "desorption": {"log10_prefactor_per_second_at_250_C": 17.7, "log10_rate_constant_per_second": {"r²SCAN+rVV10": [10.6, 12.0, 12.9], "rev-vdW-DF2": [11.5, 12.8, "at once"], "optB88-vdW": [9.0, 10.7, 11.8], "HSE06-D3(BJ)": [10.0, 11.5, 12.5], "ωB97M-V": [9.7, 11.3, 12.3], "spread": [2.5, 2.1, null]}}}, "fastest_reaction_by_r²SCAN+rVV10_at_250_C": {"equation": "N–H* + SiMe₃(NMe₂) → N–SiMe₃* + HNMe₂", "sort": "exchange of its NMe₂ with the face's N–H", "lengths_at_its_top_Å": {"N–H, parting": 1.58, "H–N, forming": 1.1, "Si–N, forming": 2.41}, "reaction_energy_with_the_by_product_in_the_gas_eV": {"r²SCAN+rVV10": -0.42, "rev-vdW-DF2": -0.34, "optB88-vdW": -0.43, "HSE06-D3(BJ)": -0.54, "ωB97M-V": -0.44, "spread": "0.20 eV (48%)"}, "desorption_barrier_of_the_by_product_eV": {"r²SCAN+rVV10": 0.5, "rev-vdW-DF2": 0.45, "optB88-vdW": 0.59, "HSE06-D3(BJ)": 0.53, "ωB97M-V": 0.55, "spread": "0.14 eV (28%)"}, "vibrations": "calculated", "log10_prefactor_per_second_at_250_C": 11.4}}, "SiO₂": {"whole_molecule": {"held_by": "1 hydrogen bond between its N and the face's H", "shortest_distances_Å": {"its N to the face's H": 1.61}, "its_most_stretched_bond": "Si–N, by 3%", "bader_charge_of_the_bound_molecule_e": 0.12, "binding_energy_eV": {"r²SCAN+rVV10": -1.08, "rev-vdW-DF2": -1.06, "optB88-vdW": -1.3, "HSE06-D3(BJ)": -1.18, "ωB97M-V": -1.06, "spread": "0.24 eV (22%)"}, "vibrations": "calculated", "desorption": {"log10_prefactor_per_second_at_250_C": 18.4, "log10_rate_constant_per_second": {"r²SCAN+rVV10": [6.5, 8.8, 10.3], "rev-vdW-DF2": [6.8, 9.0, 10.5], "optB88-vdW": [4.0, 6.7], "HSE06-D3(BJ)": [5.4, 7.9, 9.6], "ωB97M-V": [6.9, 9.1, 10.6]}}}, "fastest_reaction_by_r²SCAN+rVV10_at_250_C": {"equation": "O–H* + SiMe₃(NMe₂) → O–SiMe₃* + HNMe₂", "doubts": ["Some of these results are doubtful; see the notes after them."], "sort": "exchange of its NMe₂ with the face's O–H", "lengths_at_its_top_Å": {"O–H, parting": 2.16, "H–N, forming": 1.02, "Si–O, forming": 1.93}, "reaction_energy_with_the_by_product_in_the_gas_eV": {"r²SCAN+rVV10": -0.99, "rev-vdW-DF2": -0.92, "optB88-vdW": -1.02, "HSE06-D3(BJ)": -1.01, "ωB97M-V": -1.0, "spread": "0.10 eV (10%)"}, "desorption_barrier_of_the_by_product_eV": {"r²SCAN+rVV10": 0.51, "rev-vdW-DF2": 0.47, "optB88-vdW": 0.66, "HSE06-D3(BJ)": 0.54, "ωB97M-V": 0.54, "spread": "0.19 eV (37%)"}, "vibrations": "calculated", "log10_prefactor_per_second_at_250_C": 12.1, "notes_on_the_results": {"doubts": ["An approximate top stands in for its transition state, so its rate is rough.", "Its top is a saddle that a separate search of ours found, and wasn't converged again here."]}}}}, "inhibitor_layers": {"Si₃N₄": {"no_layer": "No layer was built, since by r²SCAN+rVV10 the whole molecule leaves within a second even at 100 °C, and no reaction that was found would leave a lasting product within an hour at 1 kPa and up to 400 °C."}, "SiO₂": {"form": "a layer of SiC₃H₉ from SiMe₃(NMe₂), held by Si–O bonds, in place of some of the face's H (SiMe₃(NMe₂) + H* → SiC₃H₉* + C₂H₇N)", "molecules_in_the_cell": 4, "molecules_per_nm2": 2.8, "height_Å": 3.1, "bonds_to_the_face": {"Si–O": {"for_each_molecule": 1.0, "mean_Å": 1.67}}, "share_of_the_face_hidden_from_above": 0.79, "widest_opening_from_above_Å": 3.2, "widest_opening_with_one_missing_Å": 5.1, "face's_protons_left_in_the_cell": {"O–H": 2}, "energy_of_adding_the_first_eV": {"r²SCAN+rVV10": -1.06, "rev-vdW-DF2": -0.97, "optB88-vdW": -1.11, "HSE06-D3(BJ)": -1.12, "ωB97M-V": -1.06, "spread": "0.15 eV (14%)"}, "loss_by_heat": {"equation": "C₃H₉OSi* + H* → C₃H₁₀OSi", "doubts": ["Some of these results are doubtful; see the notes after them."], "reaction_energy_with_the_by_product_in_the_gas_eV": {"r²SCAN+rVV10": 2.16, "rev-vdW-DF2": 1.95, "optB88-vdW": 2.21, "HSE06-D3(BJ)": 2.31, "ωB97M-V": 2.17, "spread": "0.36 eV (17%)"}, "vibrations": "calculated and estimated", "log10_rate_per_molecule_per_second": {"r²SCAN+rVV10": [-5.6, -1.4, 1.1], "rev-vdW-DF2": [-3.7, -0.4, 1.9], "optB88-vdW": [-6.0, -1.5, 1.2], "HSE06-D3(BJ)": [-7.2, -2.5, 0.2], "ωB97M-V": [-5.7, -1.7, 0.8], "spread": [3.5, 2.1, 1.7]}, "notes_on_the_results": {"doubts": ["Its top has no imaginary vibration among the atoms that were moved, so it's very flat, or needs more of the face to move.", "A path with a saddle 0.28 eV lower was passed over, for its poorer product or its other stages.", "The step C₃H₉OSi* + H* → C₃H₁₀OSi uses up a cell's 2 remaining acidic H, so by itself it can take at most 2 of its 4 molecules, and only thins the layer.", "The layer is crowded, in that its weakest molecule gains 0.4 eV less than a lone one in r²SCAN+rVV10. Any one molecule's loss can relieve that, so a fast loss may only thin the layer."]}}, "loss_by_H₂": {"equation": "C₃H₉Si* + H₂ → C₃H₁₀Si + H*", "doubts": ["Some of these results are doubtful; see the notes after them."], "reaction_energy_with_the_by_product_in_the_gas_eV": {"rev-vdW-DF2": 1.13, "optB88-vdW": 1.4, "HSE06-D3(BJ)": 1.21, "ωB97M-V": 1.29}, "vibrations": "calculated", "log10_rate_per_molecule_per_second": {"rev-vdW-DF2": [-24.9, -19.4, -15.7], "optB88-vdW": [-25.6, -20.0, -16.1], "HSE06-D3(BJ)": [-25.7, -16.2], "ωB97M-V": [-27.4, -21.4, -17.4]}, "notes_on_the_results": {"doubts": ["The layer is crowded, in that its weakest molecule gains 0.4 eV less than a lone one in r²SCAN+rVV10. Any one molecule's loss can relieve that, so a fast loss may only thin the layer."]}}}}, "precursor_on_a_full_layer": {"SiO₂": {"note": "These take the layer as given, though r²SCAN+rVV10 doesn't show it to stay at 350 °C.", "not_searched": ["No attack on the inhibitor was searched, since none of the usual sorts suits it and this precursor."], "whole_molecule": {"held_by": "no bond or hydrogen bond, going by distances", "shortest_distances_Å": {"its O to the face's Si": 3.42}, "height_of_its_Ru_above_the_undisturbed_layer's_highest_heavy_atom_Å": 1.5, "bader_charge_of_the_bound_molecule_e": -0.02, "binding_energy_eV": {"r²SCAN+rVV10": -0.53, "rev-vdW-DF2": -0.45, "optB88-vdW": -0.72, "HSE06-D3(BJ)": -0.57, "ωB97M-V": -0.59, "spread": "0.27 eV (51%)"}, "vibrations": "estimated", "desorption": {"log10_rate_constant_per_second": {"r²SCAN+rVV10": [12.6, "at once", "at once"], "rev-vdW-DF2": ["at once", "at once", "at once"], "optB88-vdW": [10.3, 11.7, 12.6], "HSE06-D3(BJ)": [12.1, "at once", "at once"], "ωB97M-V": [11.8, 12.9, "at once"]}}}, "other_reactions": [{"equation": "O–H* + Ru(tmm)(CO)₃ → O–Ru(CO)₃(tmm·H)*", "doubts": ["Some of these results are doubtful; see the notes after them."], "r²SCAN+rVV10": {"reaction_energy_eV": 1.49}, "notes_on_the_results": {"doubts": ["At 250 °C its product mostly falls back.", "Its saddle wasn't followed down to the reactants and the products."]}}]}}, "precursor_on_a_layer_with_one_molecule_missing": {"SiO₂": {"note": "These take the layer as given, though r²SCAN+rVV10 doesn't show it to stay at 350 °C.", "not_searched": ["No attack on the inhibitor was searched, since none of the usual sorts suits it and this precursor."], "whole_molecule": {"held_by": "no bond or hydrogen bond, going by distances", "shortest_distances_Å": {"its H to the face's Si": 3.04}, "height_of_its_Ru_above_the_undisturbed_layer's_highest_heavy_atom_Å": 0.5, "bader_charge_of_the_bound_molecule_e": -0.01, "binding_energy_eV": {"r²SCAN+rVV10": -0.66, "rev-vdW-DF2": -0.52, "optB88-vdW": -0.85, "HSE06-D3(BJ)": -0.64, "ωB97M-V": -0.72, "spread": "0.33 eV (50%)"}, "vibrations": "estimated", "desorption": {"log10_prefactor_per_second_at_250_C": 17.6, "log10_rate_constant_per_second": {"r²SCAN+rVV10": [11.0, 12.3, "at once"], "rev-vdW-DF2": [12.6, "at once", "at once"], "optB88-vdW": [8.8, 10.5, 11.6], "HSE06-D3(BJ)": [12.4, "at once"], "ωB97M-V": [10.4, 11.8, 12.7]}}}, "fastest_reaction_by_r²SCAN+rVV10_at_250_C": {"equation": "O–H* + Ru(tmm)(CO)₃ → O–Ru(CO)₃(tmm·H)*", "doubts": ["Some of these results are doubtful; see the notes after them."], "sort": "addition of the face's O–H to its tmm ligand and its Ru", "lengths_at_its_top_Å": {"H–C, forming": 1.22, "Ru–O, forming": 3.1}, "reaction_energy_eV": {"rev-vdW-DF2": 0.03, "optB88-vdW": -0.38, "HSE06-D3(BJ)": -0.05, "ωB97M-V": -0.35}, "vibrations": "estimated", "log10_prefactor_per_second_at_250_C": 12.5, "notes_on_the_results": {"doubts": ["By r²SCAN+rVV10 at 250 °C its product mostly falls back, so its rate rests on the assumed further step, and would be higher if that is quicker."]}}, "other_reactions": [{"equation": "Ru(tmm)(CO)₃ → Ru(tmm)(CO)₂* + CO", "r²SCAN+rVV10": {"reaction_energy_with_the_by_product_in_the_gas_eV": 1.1}}]}}, "comparison": {"about": "These are calculated steps on ideal slabs, and no forecast of whether or where a film grows, even where the methods agree. A rule that we built on such steps called 22 of 50 published cases of selective deposition rightly (44%), where always saying “no selectivity” gets 25. What follows comes from the same states as the rates above. The precursor's uptake is how often an empty site gains it for at least a second. Where the bound molecule stays that long, every collision is assumed to count, less any that a calculated saddle before that state turns back. Otherwise it's the collisions times the chance of its likeliest reaction that leaves its central atom there. It has a range where a product can fall back or carry that atom off, or where the whole molecule, if it ignored its neighbours, would fill most sites but leaves within a second, as the further step that uses that state up takes a second or no time. Where r²SCAN+rVV10 has a by-product leave within that second, its calculated exit is the further step, and gives no range. By our own criterion the inhibitor stays where a lone molecule takes the layer's form within 100 s at 100 Pa, and then can't return to the gas within a second. A form that loses an H to a metal, or an acidic one to a bare metallic nitride's N or a metal's adsorbed O (whose hop to the metal is assumed), stays instead unless it's over 0.2 eV uphill in free energy, with that H adsorbed or gone as H₂ at 0.1 Pa, and always where we lack the H's energy. The layer is then taken to be complete, unless heat removes one of its molecules, or takes one over the top of a scission on a metal (other than a β hydrogen's), within a second, which may only thin it, and the precursor then has no rate. Nor has it where a form that wouldn't last crosses such a top, or loses one of two fragments other than H, sooner than it returns to the gas. Otherwise, where no form stays the surface is taken to be clean, though a few molecules may still break there, and where only another form does, whose layer wasn't calculated, the precursor has no rate. A layer is full by our own cut-off on what a further molecule gains, and a missing molecule's site is as it was before the inhibitor came. Further bonds, cross-links and reactions of a molecule's leftover ligands are left out, and only a few sorts of loss were searched. A form that has given off a by-product is assumed not to return, though on a hydroxylated oxide it might, by taking a neighbouring OH's proton.", "the_inhibitor's_fate": {"Si₃N₄": {"r²SCAN+rVV10": ["reacts too slowly to stay", "reacts too slowly to stay", "reacts too slowly to stay"], "rev-vdW-DF2": ["reacts too slowly to stay", "reacts too slowly to stay", "reacts too slowly to stay"], "optB88-vdW": ["reacts too slowly to stay", "reacts too slowly to stay", "reacts too slowly to stay"], "HSE06-D3(BJ)": ["reacts too slowly to stay", "reacts too slowly to stay", "reacts too slowly to stay"], "ωB97M-V": ["reacts too slowly to stay", "reacts too slowly to stay", "reacts too slowly to stay"]}, "SiO₂": {"r²SCAN+rVV10": ["stays", "stays", "is thinned by heat"], "rev-vdW-DF2": ["stays", "stays", "is thinned by heat"], "optB88-vdW": ["stays", "stays", "is thinned by heat"], "HSE06-D3(BJ)": ["stays", "stays", "is thinned by heat"], "ωB97M-V": ["stays", "stays", "is thinned by heat"]}}, "log10_of_the_precursor's_uptake_on_Si₃N₄_over_that_on_SiO₂": {"without the inhibitor": {"r²SCAN+rVV10": ["-7.0 to -2.2", "-5.8 to -0.8", "-5.3 to 1.5"], "rev-vdW-DF2": ["-7.5 to -1.5", "-6.5 to 0.7", "-5.2 to 2.9"], "optB88-vdW": ["-8.6 to -2.4", "-7.1 to -0.1", "-5.7 to 2.2"], "HSE06-D3(BJ)": ["-6.9 to -2.4", "-6.3 to -0.3", "-5.0 to 2.0"], "ωB97M-V": ["-7.1 to -4.7", "-5.9 to -3.3", "-5.0 to -0.7"], "spread": [3.2, 4.0, 3.6]}}, "at_250_C": {"the inhibitor": "By r²SCAN+rVV10, on Si₃N₄ the inhibitor reacts too slowly to stay, and on SiO₂ it stays. On SiO₂ the inhibitor's own barrier is rough, as its top is no saddle. On SiO₂ heat removes a better-held molecule of the layer in very roughly 10^1 s (C₃H₉OSi* + H* → C₃H₁₀OSi, +2.2 eV), but that uses up the acidic H, and so only thins it. What that leaves can differ from the calculated gap. On SiO₂ one more molecule would still lower the free energy, by about 0.5 eV. On SiO₂ our full layer is denser than most measured trimethylsilyl layers on silica, so a real one may block far less.", "without the inhibitor": "By r²SCAN+rVV10, on Si₃N₄ the precursor is taken up by reacting (Ru(tmm)(CO)₃ → Ru(tmm)(CO)₂* + CO), at about 10^-10 s⁻¹, or at about 10^-5 s⁻¹ if the product of another path (N–H* + Ru(tmm)(CO)₃ → N–Ru(CO)₃(tmm·H)*), which can fall back, is used up at once. On SiO₂ the precursor is taken up by reacting (O–H* + Ru(tmm)(CO)₃ → O–Ru(CO)₃(tmm·H)*), at about 10^-4 s⁻¹. Its calculated uptake is left undecided between the two by r²SCAN+rVV10, rev-vdW-DF2, optB88-vdW and HSE06-D3(BJ), but at least tenfold faster on SiO₂ by ωB97M-V."}}}